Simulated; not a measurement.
{"formula": "KBS4O12Cl4", "space_group": "Cc", "property": "spin–orbit splittings at the band edges", "method": {"name": "r²SCAN with spin–orbit coupling", "program": "dft", "known_error": "In our tests on 11 semiconductors with no atom heavier than tellurium, r²SCAN's split-off energies were typically 5% under the measured ones (in Carrier and Wei, arXiv:cond-mat/0403409), while its gaps are usually too narrow, and its spin splittings have had only one test against measurement (Sakano et al., arXiv:1205.3005)."}, "notes": ["The bands, and so the gap, were made self-consistent with spin–orbit coupling, with no atom moved.", "Coordinates of k are in the reciprocal axes of the conventional cell.", "The remaining notes are on the crystal's structure and ground state.", "The gap in r²SCAN is typically 20 to 30% too narrow, by our tests."], "structure": {"cell": {"a": 8.198, "b": 20.375, "c": 10.547, "beta": 108.9}, "sites": [["K", "4a", 0.0039, 0.0834, 0.0042], ["B", "4a", 0.0678, 0.3792, 0.9044], ["S", "4a", 0.1638, 0.3514, 0.6902], ["S", "4a", 0.3415, 0.0204, 0.3581], ["S", "4a", 0.3576, 0.4082, 0.1045], ["S", "4a", 0.4071, 0.2242, 0.4675], ["Cl", "4a", 0.0695, 0.1461, 0.6269], ["Cl", "4a", 0.1645, 0.246, 0.3521], ["Cl", "4a", 0.4298, 0.1751, 0.0608], ["Cl", "4a", 0.4723, 0.0465, 0.7881], ["O", "4a", 0.1126, 0.3986, 0.7859], ["O", "4a", 0.2183, 0.3608, 0.0199], ["O", "4a", 0.235, 0.0565, 0.2457], ["O", "4a", 0.2439, 0.2936, 0.7576], ["O", "4a", 0.2652, 0.0136, 0.9428], ["O", "4a", 0.2453, 0.39, 0.6153], ["O", "4a", 0.3407, 0.4155, 0.2343], ["O", "4a", 0.3687, 0.4652, 0.029], ["O", "4a", 0.4004, 0.1895, 0.5829], ["O", "4a", 0.4555, 0.1782, 0.3689], ["O", "4a", 0.4866, 0.064, 0.4475], ["O", "4a", 0.5045, 0.2835, 0.4829]], "relaxed_in": "r²SCAN", "starting_structure": "a calculated one from the Materials Project"}, "values": {"r²SCAN_gap_without_the_coupling_eV": 5.4, "r²SCAN_gap_with_the_coupling_eV": 5.4, "valence_top_at": "near k = (0.38, 0.04, −0.33)", "conduction_bottom_at": "Γ", "valence_spin_splitting_meV": 2, "valence_spin_splitting_coefficient_α_eV_Å": "under 0.05", "conduction_spin_splitting_meV": 0, "conduction_spin_splitting_coefficient_α_eV_Å": "under 0.05"}, "ground_state": {"method": "r²SCAN", "program": "dft", "energy_above_hull_meV_per_atom": 5, "magnetic_order": "none"}, "notes_on_the_results": {"notes": ["Without the coupling, neither edge is a threefold level that lies clear of the other bands, so no split-off energy is given.", "Spins at the valence edge: the band's two branches lie 1.5 meV apart. The edge lies 0.185 Å⁻¹ from the zone-boundary point k = (0.5, 0.5, −0.5), where time reversal makes them meet, and under 1 meV higher than the band there. Near that point they have no splitting that is linear in k, or one with a coefficient under 0.05 eV Å. The fit gives about 0.009, which is too small to be resolved here.", "Spins at the conduction edge: the band's two branches lie within 1 meV of each other. Near Γ they have no splitting that is linear in k, or one with a coefficient under 0.05 eV Å. The fit gives about 0.006, which is too small to be resolved here."]}, "run_times": {"this_property": ["r²SCAN+SOC single point with band energies (44 atoms, 12 k-points, with a search for the band edges over many further k-points): 3.5 min on 16 vCPUs (AMD EPYC)."]}}